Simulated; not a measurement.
{"formula": "RbK4CuO2Se", "space_group": "P4/mmm", "property": "orbital make-up of the electronic states", "method": {"name": "r²SCAN+rVV10, with Löwdin's projections of the states", "program": "our DFT code", "known_error": "In our tests on 61 crystals, our DFT code and VASP agreed within 0.05 eV on a centre and 1 point on a share nine times in ten, but another choice of orbitals often changes a share by 10 to 60% of itself, and typically moves a centre by 0.1 eV, or by 0.3 for an early metal's d and 0.7 for a metal's p."}, "notes": ["Our DFT code projects the states on free atoms' orbitals, made orthogonal by Löwdin's method, and our own script averages over energy, so counts and shares are approximate.", "A shell's centre is the mean energy of the middle 80% of its filled states, over all its element's atoms, and its marks are the means around their 10% and 90% points. Its count includes its share of the bonds, so a formally empty shell has one too.", "What a shell has below the lowest energy that is counted, as in the 2s bands of N, O and F, is left out, so its count can be short.", "Energies are from the valence-band top, and states are counted down to −12 eV, or −17 for Rb 4p and K 3p. A shell may have gaps between its marks, so its centre is a mean and needn't be a level. Weight in a distant band can pull a mark far out, and the centre too.", "The shares of the highest filled and the lowest empty state are means over any states that are degenerate with them. Those within 0.3 eV can differ, since a flatter band nearby can outweigh that state.", "These states are calculated without spin–orbit coupling, which would split Rb 4p and Se 4p.", "The remaining notes are on the crystal's structure and ground state.", "r²SCAN+rVV10 puts Cu's and Ag's filled d levels too high, so such a compound's gap is typically 0.6 to 1.1 eV too narrow, and can close."], "caution": "Some of these results are doubtful; see the notes after them.", "values": {"filled_shells": {"Rb 4p": {"electrons_per_atom": 5.9, "centre_eV": -11.58, "lower_mark_eV": -11.9, "upper_mark_eV": -11.3}, "K 3p": {"electrons_per_atom": 5.9, "centre_eV": -14.18, "lower_mark_eV": -14.4, "upper_mark_eV": -13.9}, "Cu 3d": {"electrons_per_atom": 9.5, "centre_eV": -1.82, "lower_mark_eV": -3.5, "upper_mark_eV": -0.2}, "O 2p": {"electrons_per_atom": 5.3, "centre_eV": -2.26, "lower_mark_eV": -3.9, "upper_mark_eV": -0.2}, "Se 4p": {"electrons_per_atom": 5.4, "centre_eV": -1.51, "lower_mark_eV": -1.8, "upper_mark_eV": -1.3}}, "shares_within_0.3_eV_of_the_valence_band_top_percent": {"O 2p": 50, "Cu 3d": 45, "the rest": 4}, "shares_within_0.3_eV_of_the_conduction_band_bottom_percent": {"O 2p": 9, "Cu 3d": 5, "Se 4p": 2, "the rest": 83}, "shares_of_the_highest_filled_state_percent": {"O 2p": 56, "Cu 3d": 42, "the rest": 3}, "shares_of_the_lowest_empty_state_percent": {"Cu 3d": 17, "O 2p": 7, "the rest": 76}}, "structure": {"cell": {"a": 5.227, "c": 9.019}, "sites": [["Rb", "1a", 0, 0, 0], ["K", "4i", 0, 0.5, 0.2581], ["Cu", "1b", 0, 0, 0.5], ["O", "2g", 0, 0, 0.3028], ["Se", "1c", 0.5, 0.5, 0]], "relaxed_in": "r²SCAN+rVV10", "starting_structure": "a calculated one from the Open Quantum Materials Database"}, "ground_state": {"method": "r²SCAN+rVV10", "program": "our DFT code", "energy_above_hull_meV_per_atom": 0, "magnetic_order": "none"}, "notes_on_the_results": {"notes": ["The highest energy at which Rb 4p holds most of the states is −11.43 eV, with no empty range between that and the next filled states. The highest energy at which K 3p holds most of the states is −13.78 eV, and the next band begins 1.80 eV above that.", "The rest of the states lies in shells that aren't named, such as most elements' outer s, or in no orbital, as between the atoms. At the conduction-band bottom it is so large that the named shells are a poor description. Most metals' empty p shells aren't projected on, so their neighbours' counts and shares take in part of that weight."]}, "run_times": {"this_property": ["Our DFT code, r²SCAN+rVV10 single point with density of states (9 atoms, 75 k-points, 726-point k-mesh for the density of states): 12 s on 16 vCPUs (AMD EPYC)."]}}